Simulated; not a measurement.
{"formula": "Ba2YCr3O8", "space_group": "P4/mmm", "property": "magnetic ordering temperature, exchange couplings and magnons", "method": {"name": "r²SCAN linear response, with a classical Monte Carlo", "program": "The DFT code and UppASD 6.0.2"}, "notes": ["These values belong to the calculated collinear order, which may well not be the real one, and another order would have others.", "The spins are turned slightly, with all the electrons free to relax, and the energy is mapped on E = −Σ J e·e over pairs of unit vectors, so a positive J favours parallel spins.", "The response leaves out the U with which the crystal was relaxed.", "The model leaves out anisotropy, which can hold a collinear order against a small gain.", "The Curie–Weiss temperature is much rougher than an ordering temperature, and can have the wrong sign where couplings compete.", "A coupling's neighbours are the number of such pairs that an atom of its first site has, on average.", "An element's sites are numbered as they come in the structure.", "The remaining notes are on the crystal's structure and ground state.", "r²SCAN+U can choose the wrong magnetic order, or give one to a crystal that really has none."], "caution": "Some of these results are doubtful; see the notes after them.", "structure": {"cell": {"a": 3.92, "c": 11.508}, "sites": [["Ba", "2g", 0, 0, 0.3356], ["Y", "1a", 0, 0, 0], ["Cr", "1d", 0.5, 0.5, 0.5], ["Cr", "2h", 0.5, 0.5, 0.1588], ["O", "2e", 0, 0.5, 0.5], ["O", "2h", 0.5, 0.5, 0.3209], ["O", "4i", 0, 0.5, 0.1219]], "relaxed_in": "r²SCAN+U (U = 1 eV on Cr)", "starting_structure": "a calculated one from the Materials Project"}, "values": {"curie_temperature_K": null, "mean_field_temperature_K": null, "curie_weiss_temperature_K": -77, "model_keeps_the_order": false, "magnon_bandwidth_meV": null, "mean_spins_with_what_they_induce_μB": {"Cr1": 2.71, "Cr2": 3.09}, "chief_couplings": [{"pair": "Cr2–Cr2", "distance_Å": 3.66, "neighbours": 1, "spins": "parallel", "J_meV": 8.0}, {"pair": "Cr2–Cr2", "distance_Å": 3.92, "neighbours": 4, "spins": "parallel", "J_meV": 11.1}, {"pair": "Cr2–Cr2", "distance_Å": 5.36, "neighbours": 4, "spins": "parallel", "J_meV": 1.9}, {"pair": "Cr1–Cr1", "distance_Å": 3.92, "neighbours": 4, "spins": "parallel", "J_meV": -7.3}, {"pair": "Cr1–Cr1", "distance_Å": 5.54, "neighbours": 4, "spins": "parallel", "J_meV": -7.1}, {"pair": "Cr1–Cr2", "distance_Å": 3.93, "neighbours": 2, "spins": "opposed", "J_meV": -32.3}]}, "ground_state": {"method": "r²SCAN+U", "program": "dft", "energy_above_hull_meV_per_atom": 80, "magnetic_order": "ferrimagnetic"}, "notes_on_the_results": {"notes": ["An oxide or a halide without a gap is often a false metal, whose couplings can be far from the real crystal's.", "In this calculation it is a metal.", "All of one atom's couplings add up to: Cr1 +7.45, Cr2 +84.8 meV. In such a sum each counts as positive where it favours this order. The model fades them out between 12 and 24 Å, and each sum is of the faded ones, though the chief couplings are given whole. In the model, parallel spins lie 44 meV per spin above this order, with the structure held.", "Cooled in UppASD, the model ends in a spiral or canted state, 3.4 meV per spin below this order. That gain is 10.4% of the cooled state's energy. In that state the Cr1–Cr2 pairs at 3.93 Å that are opposed in this order have a mean cosine of −0.82, and the Cr1–Cr1 pairs at 5.54 Å that are parallel in this order have a mean cosine of −0.44.", "In a classical Monte Carlo (UppASD) the cooled state orders at 105 K, against 267 K in mean field. Since that state isn't the collinear order that was calculated, neither of its temperatures is given as a value. Couplings from small turns may not hold so far from the calculated order, so they suggest only that turning some spins would lower it. In a ferrimagnet the Curie–Weiss temperature describes only the susceptibility far above the transition, and says little about the transition itself.", "The response is on a k-mesh of 486 points, with a smearing of 0.1 eV.", "A metal's distant couplings converge slowly. In our test on 142 metals of up to 16 atoms, by the force theorem, a k-mesh 1.5 times as fine, with the couplings faded out by 36 Å, changed the mean-field temperature by a median 1%. It changed those stiffnesses and magnon speeds that we would give as values by a median 3%, and one in ten by over 14%, and it reversed the order's stability against small turns in 9 of the metals.", "The remaining notes are on the crystal's structure and ground state.", "The crystal comes out as a metal with its U, which suits insulators: a U favours moments, and an order of charges or orbitals that would open a gap can be missed."]}, "run_times": {"this_property": ["r²SCAN single point (14 atoms, 100 k-points, spin-polarised, light settings): 27 s on 4 vCPUs (Intel Xeon).", "r²SCAN single point with exchange couplings (14 atoms, 486 k-points, spin-polarised): 10 min on 4 vCPUs (Intel Xeon).", "UppASD, classical Heisenberg Monte Carlo temperature scan with the model's ground state (3 spins and 1,458 couplings per cell, supercells of some thousands of spins): 10 min on 2 vCPUs (AMD EPYC).", "Together these used 64 vCPU-minutes."]}}